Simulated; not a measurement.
{"material": "amorphous Ge₂₁In₂₀P₁₂Se₄₇", "nominal_atomic_percent": {"Ge": 21.0, "In": 20.0, "P": 12.0, "Se": 47.0}, "how_its_cells_were_made": "A learned potential (a NEP) cooled 6 melts of about 100 atoms (starting temperature 1200 K) at 0.7 K/ps, under 0.3 GPa, and another, PET-MAD, annealed them. VASP, in r²SCAN+rVV10 without spin, then relaxed each glass's atoms and volume at 0 K. The melts were cooled under a load, which was chosen to bring six trial glasses near their measured densities. So fast a quench leaves more disorder than a real glass has, and the composition may really crystallise or unmix.", "cell": "Number 1 of 6. One cell's values scatter about the glass's.", "atoms_in_the_cell": {"Ge": 21, "In": 20, "P": 12, "Se": 47}, "structure": {"method": "A learned potential's quench, last relaxed in r²SCAN+rVV10 by our DFT code.", "cubic_cell_side_angstrom": 13.839, "positions_angstrom": {"Ge": [[10.35, 0.11, 13.8], [3.82, 13.48, 11.6], [3.58, 10.82, 4.5], [7.82, 12.36, 2.31], [0.64, 4.65, 2.05], [6.26, 8.71, 2.8], [9.8, 8.36, 4.89], [6.37, 5.26, 6.66], [13.09, 10.56, 0.22], [9.9, 6.38, 12.0], [0.79, 9.98, 6.47], [9.66, 4.64, 0.24], [12.23, 2.78, 7.86], [7.26, 5.49, 4.4], [0.37, 12.81, 9.07], [6.97, 7.08, 13.66], [5.98, 11.48, 4.63], [7.62, 7.25, 11.34], [4.25, 3.94, 6.65], [12.86, 7.1, 4.47], [12.97, 5.43, 9.62]], "In": [[0.9, 9.16, 10.1], [1.93, 5.1, 12.47], [4.2, 12.6, 1.23], [0.8, 4.08, 5.57], [0.76, 12.11, 2.89], [5.06, 9.77, 12.2], [2.12, 2.97, 9.23], [5.28, 3.22, 1.9], [8.21, 10.4, 7.1], [11.61, 9.91, 8.52], [6.67, 1.7, 9.22], [11.21, 10.74, 4.26], [8.63, 2.45, 6.16], [10.34, 13.29, 7.38], [5.33, 6.27, 10.38], [7.15, 13.73, 12.6], [10.36, 2.27, 11.12], [11.16, 3.64, 3.41], [2.97, 0.78, 3.96], [4.28, 9.22, 7.77]], "P": [[9.53, 6.07, 4.15], [11.93, 6.87, 2.16], [9.4, 9.7, 0.12], [9.8, 6.42, 2.0], [8.4, 8.13, 1.45], [12.83, 5.56, 0.61], [11.33, 8.28, 11.47], [9.83, 11.0, 1.83], [11.45, 12.27, 1.14], [11.42, 8.82, 13.64], [13.29, 7.26, 11.38], [0.37, 7.02, 13.35]], "Se": [[7.48, 3.14, 3.96], [11.65, 0.83, 9.37], [12.24, 5.12, 5.81], [3.32, 3.35, 4.5], [1.86, 12.59, 5.26], [6.46, 11.51, 0.29], [10.58, 4.85, 10.23], [0.02, 2.73, 3.29], [12.05, 13.3, 3.04], [7.24, 9.55, 10.8], [5.39, 13.75, 3.56], [7.73, 0.33, 7.32], [0.63, 1.9, 7.18], [4.75, 1.0, 13.37], [11.1, 1.67, 5.84], [0.21, 3.67, 11.0], [4.34, 1.91, 7.91], [2.44, 5.23, 7.54], [2.11, 11.04, 8.42], [11.78, 1.88, 13.27], [3.98, 4.18, 11.07], [3.06, 8.69, 5.53], [9.78, 8.18, 7.35], [1.93, 0.21, 1.57], [1.25, 6.35, 3.63], [5.73, 11.36, 7.22], [9.11, 12.11, 5.2], [5.74, 13.04, 10.29], [13.32, 9.86, 2.7], [1.85, 0.54, 10.7], [6.1, 7.2, 7.98], [8.47, 0.76, 1.29], [7.75, 2.4, 11.48], [7.93, 4.15, 8.05], [9.5, 11.43, 9.13], [7.18, 4.76, 0.16], [12.44, 11.63, 6.62], [2.48, 3.86, 0.81], [13.08, 11.15, 10.65], [13.63, 8.16, 7.92], [9.54, 12.76, 11.98], [3.52, 8.33, 10.22], [5.49, 6.3, 3.08], [7.39, 8.68, 5.04], [3.04, 11.43, 12.55], [3.0, 10.4, 2.24], [4.73, 7.8, 0.07]]}}, "density": {"method": "The volume that VASP's r²SCAN+rVV10 gave after the learned potential's quench.", "known_error": "It was about 4% under the measured density in 32 chalcogenide glasses and films.", "g_per_cm3": 4.95}, "thermal_conductivity": {"method": "Calculated by the harmonic theory of Allen and Feldman, in r²SCAN+rVV10 without spin, by our plane-wave PAW DFT code. That relaxed the cell's atoms again at its volume, to 0.003 eV/Å, and found its force constants by perturbation theory, at 300 eV and Γ. They were interpolated to 4×4×4 wavevectors, with the long-ranged forces of the Born charges. A mode's diffusivity sums its couplings to the others by the heat flux, and we gave that sum's delta function a Gaussian's standard deviation of 0.44 meV, which is four spacings of the lower half of the modes. The modes have Bose–Einstein statistics, and the structure is frozen at every temperature. Anharmonicity, the long free paths of sound waves, any electrons' heat and a film's interfaces are left out.", "known_error": "It usually reads low, and it failed its check on changes. For about 35 chalcogenide glasses and films at room temperature, it gave a median of about 0.75 of the measured value, and 0.6 to 1.15 for eight in ten. Most bulk selenides read about 0.7, as did Ge₂Sb₂Te₅, the best-measured film, while one laboratory's films and two Te-rich glasses mostly read high. It followed the changes among bulk Ge–Ga–Se glasses, but among like tellurides it did worse than assuming none. Other temperatures are unchecked, and many such glasses soften or crystallise below 600 K.", "at_300_k_w_per_m_k": 0.201, "along_x_y_and_z_at_300_k_w_per_m_k": [0.233, 0.173, 0.199], "by_temperature_w_per_m_k": {"100 K": 0.176, "150 K": 0.19, "200 K": 0.197, "250 K": 0.2, "300 K": 0.201, "400 K": 0.203, "500 K": 0.204, "600 K": 0.205}}, "dielectric_response": {"method": "Perturbation theory in r²SCAN+rVV10 by our DFT code, on one shifted k-point, with the ions' part from the harmonic modes at Γ. One soft mode can dominate that part in a cell.", "known_error": "These weren't checked against measurements, and defect levels in a quenched cell's gap can inflate them. In 99 chalcogenide cells the electronic constant was a median 6% above that of a method in VASP, and the static one 9%. In this cell, the program warned that the k-points may be too few for this response.", "electronic_dielectric_constant": 9.91, "static_dielectric_constant": 19.5, "mean_born_charges_e": {"Ge": 1.93, "In": 3.22, "P": -0.49, "Se": -2.11}}, "run_times": ["r²SCAN+rVV10 relaxation, perturbation theory with a field and Allen–Feldman sums in our DFT code (100 atoms): 901 s on 16 vCPUs (AMD EPYC)."]}